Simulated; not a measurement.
{"formula": "TmFe4Al8", "space_group": "I4/mmm", "property": "Bader charges", "method": {"name": "r²SCAN, with Bader's analysis of the density", "program": "our DFT code", "known_error": "In our tests on ten compounds of lanthanides with 4f in the core, our DFT code's charge on the lanthanide was 0.03 to 0.08 e higher than VASP's, and no other element's differed by more."}, "notes": ["Sites are numbered by element in the order of the structure's list, and are given only where an element's atoms differ by 0.05 e or more.", "A Bader charge is not an oxidation state: in a salt it's usually smaller, and in an alloy it also counts how the atoms share the space.", "Our own script averages the atoms' charges, and gives any maximum of the density on a bond between two like atoms of a non-metal or metalloid to those atoms.", "Electrons between the atoms, as in an electride, count as an atom's unless the density has a maximum there.", "The remaining notes are on the crystal's structure and ground state.", "Tm is calculated as trivalent, with its 4f electrons held in the core, so their moment and levels are left out. Its PAW file is pslibrary's, regenerated with an added f projector that was set by agreement with VASP.", "r²SCAN can give a metal moments that are too large, or that the real one lacks, and can choose the wrong order."], "caution": "The crystal's structure or ground state is in some doubt; see the notes after the results.", "structure": {"cell": {"a": 8.676, "c": 4.988}, "sites": [["Tm", "2a", 0, 0, 0], ["Fe", "8f", 0.25, 0.25, 0.25], ["Al", "8i", 0.3406, 0, 0], ["Al", "8j", 0.2788, 0.5, 0]], "relaxed_in": "r²SCAN", "starting_structure": "a calculated one from the Materials Project"}, "values": {"mean_charges_e": {"Tm": 1.47, "Fe": -2.05, "Al": 0.84}, "charges_of_unlike_sites_e": {"Al1": 0.68, "Al2": 1.01}, "mean_basin_volumes_Å3": {"Tm": 15.2, "Fe": 20.5, "Al": 11.3}}, "ground_state": {"method": "r²SCAN", "program": "our DFT code", "energy_above_hull_meV_per_atom": 0, "magnetic_order_without_4f_moments": "ferromagnetic", "kind_of_order_is_decided_in_this_method": false}, "notes_on_the_results": {"notes": ["The remaining notes are on the crystal's structure and ground state.", "The magnetic order is undecided, since the lowest states are too close to rank with confidence."]}, "run_times": {"this_property": ["Our DFT code, r²SCAN single point with Bader charges (13 atoms, 500 k-points, spin-polarised): 23 s on 16 vCPUs (AMD EPYC)."]}}